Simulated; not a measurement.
{"formula": "ZnPO3F", "space_group": "P-1", "property": "relaxed structure and formation energy", "method": {"name": "r²SCAN", "program": "dft", "known_error": "On oxides and halides in our tests, it missed measured formation enthalpies by 0.07 eV per atom and volumes by 1% on average. Its competing phases and elements may have used any of our builds. Put on one zero, their energies agreed within 0.13 meV per atom in nine of ten, but about one magnetic run in fifty ended in another state."}, "notes": ["The hull is built from a list of measured and predicted phases of these elements, in the same method. Most of those were relaxed by a learned potential and then loosely by DFT, which in a few left the potential's cell as it was.", "A label such as Zn1 counts that element's sites, in the structure's order.", "The formation energy is relative to hcp Zn, black P (measured enthalpies usually start from red P or else from white P, which lies higher), O₂ molecules and F₂ molecules.", "Our list of phases has no other structure of this formula, so none was compared.", "The gap in r²SCAN is typically 20 to 30% too narrow, by our tests."], "values": {"formation_energy_eV_per_atom": -2.319, "energy_above_hull_meV_per_atom": 0, "cohesive_energy_eV_per_atom": 4.7, "band_gap_eV": 4.84, "gap_is_direct": false, "least_direct_gap_eV": 5.05, "density_g_per_cm3": 3.27, "volume_Å3_per_atom": 13.85, "magnetic_order": "none", "dimensions_of_bonding": 3, "is_polar": false, "nearest_neighbours_Å": {"P–O": 1.49, "P–F": 1.55, "Zn–O": 1.9}, "neighbours": {"Zn1, Zn2 and Zn3": "5 O at 1.90 to 2.11 Å", "P1, P2 and P3": "3 O at 1.49 to 1.55 Å and 1 F at 1.55 to 1.56 Å", "O1, O2, O3, O6, O7 and O9": "1 P at 1.52 to 1.55 Å and 2 Zn at 2.02 to 2.11 Å", "O4, O5 and O8": "1 P at 1.49 to 1.50 Å and 1 Zn at 1.90 to 1.94 Å (P–O–Zn 137 to 163°)", "F1, F2 and F3": "1 P at 1.55 to 1.56 Å"}, "shortest_distances_of_other_pairs_Å": {"Zn–Zn": 3.09}, "lowest_mixture_of_other_formulas": [{"formula": "ZnP2O6", "space_group": "C2/c", "share_of_atoms": 0.75, "formation_energy_eV_per_atom": -2.219, "structure_is_from": "the Materials Project"}, {"formula": "ZnF2", "space_group": "P4_2/mnm", "share_of_atoms": 0.25, "formation_energy_eV_per_atom": -2.591, "structure_is_from": "the Materials Project"}], "energy_above_that_mixture_meV_per_atom": -7}, "structure": {"cell": {"a": 6.357, "b": 9.397, "c": 9.881, "alpha": 64.63, "beta": 73.1, "gamma": 71.95}, "sites": [["Zn", "2i", 0.0013, 0.0922, 0.3241], ["Zn", "2i", 0.2598, 0.3645, 0.2083], ["Zn", "2i", 0.4211, 0.3631, 0.4836], ["P", "2i", 0.0747, 0.7028, 0.4701], ["P", "2i", 0.2634, 0.5508, 0.852], ["P", "2i", 0.433, 0.9898, 0.7459], ["O", "2i", 0.0573, 0.6648, 0.7855], ["O", "2i", 0.072, 0.8635, 0.4734], ["O", "2i", 0.1294, 0.3657, 0.429], ["O", "2i", 0.2584, 0.5339, 0.0101], ["O", "2i", 0.2652, 0.9259, 0.72], ["O", "2i", 0.2946, 0.5821, 0.5018], ["O", "2i", 0.331, 0.1252, 0.2564], ["O", "2i", 0.4483, 0.1611, 0.6497], ["O", "2i", 0.4813, 0.5927, 0.7421], ["F", "2i", 0.0618, 0.7372, 0.3044], ["F", "2i", 0.2595, 0.3841, 0.8562], ["F", "2i", 0.3592, 0.9806, 0.9135]], "relaxed_in": "r²SCAN", "before_relaxation": {"source": "a guess, made by putting other elements into another crystal's structure, and relaxing or resizing it with learned potentials", "space_group": "P-1", "cell": {"a": 6.38, "b": 9.47, "c": 9.882, "alpha": 63.58, "beta": 73.05, "gamma": 72.42}, "sites": [["Zn", "2i", 0, 0.0921, 0.3246], ["Zn", "2i", 0.2619, 0.3632, 0.2116], ["Zn", "2i", 0.4171, 0.3645, 0.4864], ["P", "2i", 0.0774, 0.7034, 0.4685], ["P", "2i", 0.2618, 0.5514, 0.8505], ["P", "2i", 0.4368, 0.9869, 0.7448], ["O", "2i", 0.056, 0.6659, 0.7848], ["O", "2i", 0.0745, 0.8627, 0.4722], ["O", "2i", 0.1267, 0.3673, 0.4298], ["O", "2i", 0.2602, 0.5315, 0.0094], ["O", "2i", 0.2697, 0.9264, 0.715], ["O", "2i", 0.296, 0.5831, 0.4992], ["O", "2i", 0.3285, 0.1253, 0.2614], ["O", "2i", 0.4494, 0.1603, 0.6533], ["O", "2i", 0.4784, 0.5955, 0.739], ["F", "2i", 0.0641, 0.7407, 0.3011], ["F", "2i", 0.2554, 0.3864, 0.8548], ["F", "2i", 0.367, 0.9669, 0.9162]]}}, "notes_on_the_results": {"notes": ["DFT reaches this structure both by itself and after a learned potential has taken the relaxation's first steps. No distortion of lower symmetry was looked for, except any that an order of spins or orbitals brings, so the crystal may be unstable against one.", "Through its 5 O, each Zn shares edges with 2 Zn, and corners with 5 P. Through its 3 O and 1 F, P1 shares corners with 6 Zn. Through its 3 O and 1 F, P2 shares corners with 5 Zn. Through its 3 O and 1 F, P3 shares corners with 4 Zn.", "The relaxed crystal is itself among the listed phases, one built by analogy with a form of CuPO₃F.", "No moments survive from a start with parallel spins.", "The band gap is indirect, from the zone-boundary point k = (0.5, 0.5, 0.5) to Γ. The least direct gap lies at Γ. Here k is in the reciprocal axes of the conventional cell."]}, "run_times": {"relaxation_and_ground_state": ["The learned potential PET-MAD, first guess at the structure, which DFT may not use (36 atoms): 14 s on 4 vCPUs (Intel Xeon).", "r²SCAN single point, 3 runs (36 atoms): from 18 s (24 k-points, spin-polarised) to 23 s (80 k-points) on 16 vCPUs (AMD EPYC), summing to 60 s.", "r²SCAN relaxation, 2 runs (36 atoms): 13 s (12 k-points, 5 steps) and 23 s (24 k-points, 6 steps) on 16 vCPUs (AMD EPYC).", "r²SCAN single point with band energies, 2 runs (36 atoms, 24 k-points): 17 s (bands at 29 k-points) and 27 s (bands at 91 k-points) on 16 vCPUs (AMD EPYC).", "Together these used 38 vCPU-minutes."]}}